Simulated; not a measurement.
{"formula": "Sc2SiSb", "space_group": "Cmcm", "property": "relaxed structure and formation energy", "method": {"name": "r²SCAN", "program": "dft", "known_error": "On compounds other than oxides and halides in our tests, it missed measured formation enthalpies by 0.06 eV per atom and volumes by 1.6% on average. Its competing phases and elements may have used any of our builds. Put on one zero, their energies agreed within 0.13 meV per atom in nine of ten, but about one magnetic run in fifty ended in another state."}, "notes": ["The values with spin–orbit coupling rest on a further run, with no atom moved. All the others leave it out.", "The hull is built from a list of measured and predicted phases of these elements, in the same method. Most of those were relaxed by a learned potential and then loosely by DFT, which in a few left the potential's cell as it was.", "In our tests the cohesive energies of 22 transition metals missed by 0.4 eV per atom on average, and a compound carries its elements' errors in proportion.", "The states at the Fermi level are averaged over about 0.1 eV.", "A label such as Sc1 counts that element's sites, in the structure's order.", "The formation energy is relative to hcp Sc (ferromagnetic in r²SCAN, unlike the real metal; the moments lower that metal by about 40 meV per Sc atom), diamond Si and rhombohedral Sb.", "Our list of phases has no other structure of this formula, so none was compared."], "values": {"formation_energy_eV_per_atom": -0.899, "energy_above_hull_meV_per_atom": 96, "cohesive_energy_eV_per_atom": 4.72, "band_gap_eV": 0.0, "states_at_fermi_level_per_eV_per_atom": 0.3, "unenhanced_sommerfeld_coefficient_mJ_per_K2_per_mol_of_atoms": 0.72, "density_g_per_cm3": 4.59, "volume_Å3_per_atom": 21.7, "magnetic_order": "none", "formation_energy_with_spin_orbit_eV_per_atom": -0.9, "band_gap_with_spin_orbit_eV": 0.0, "states_at_fermi_level_with_spin_orbit_per_eV_per_atom": 0.3, "dimensions_of_bonding": 3, "is_polar": false, "nearest_neighbours_Å": {"Si–Si": 2.54, "Sc–Sb": 2.82}, "neighbours": {"Sc1": "1 Sb at 2.82 Å, 6 Si (4 at 2.87 and 2 at 2.95 Å) and 2 Sc at 3.19 Å", "Sc2": "5 Sb (4 at 2.86 and 1 at 2.98 Å) and 1 Si at 2.91 Å", "Si": "2 Si at 2.54 Å (99° apart) and 7 Sc (4 at 2.87, 1 at 2.91 and 2 at 2.95 Å)", "Sb": "6 Sc (1 at 2.82, 4 at 2.86 and 1 at 2.98 Å) [octahedron, angles 83 to 97°]"}, "shortest_distances_of_other_pairs_Å": {"Sb–Sb": 3.85}, "lowest_mixture_of_other_formulas": [{"formula": "ScSb", "space_group": "Fm-3m", "share_of_atoms": 0.5, "formation_energy_eV_per_atom": -1.121, "structure_is_from": "the Materials Project"}, {"formula": "ScSi", "space_group": "Cmcm", "share_of_atoms": 0.5, "formation_energy_eV_per_atom": -0.87, "structure_is_from": "the Materials Project"}], "energy_above_that_mixture_meV_per_atom": 96}, "structure": {"cell": {"a": 4.164, "b": 21.63, "c": 3.854}, "sites": [["Sc", "4c", 0, 0.0588, 0.25], ["Sc", "4c", 0, 0.3274, 0.25], ["Si", "4c", 0, 0.4619, 0.25], ["Sb", "4c", 0, 0.1894, 0.25]], "relaxed_in": "r²SCAN", "before_relaxation": {"source": "a guess, made by putting other elements into a known structure and scaling its cell", "space_group": "Cmcm", "cell": {"a": 4.118, "b": 21.685, "c": 3.877}, "sites": [["Sc", "4c", 0, 0.0633, 0.25], ["Sc", "4c", 0, 0.3175, 0.25], ["Si", "4c", 0, 0.4605, 0.25], ["Sb", "4c", 0, 0.1882, 0.25]]}}, "notes_on_the_results": {"notes": ["DFT reaches this structure both by itself and after a learned potential has taken the relaxation's first steps. No distortion of lower symmetry was looked for, except any that an order of spins or orbitals brings, so the crystal may be unstable against one.", "No lower state came from starting with parallel or opposed spins."]}, "run_times": {"relaxation_and_ground_state": ["The learned potential PET-MAD, first guess at the structure, which DFT may not use (8 atoms): 12 s on 4 vCPUs (AMD EPYC).", "r²SCAN single point, 11 runs (8 atoms): from 7 s (196 k-points, light settings) to 23 s (243 k-points, spin-polarised, light settings) on 4 vCPUs (AMD EPYC), summing to 2.2 min.", "r²SCAN single point, 4 runs (16 atoms, spin-polarised, light settings): from 10 s (100 k-points) to 12 s (98 k-points) on 16 vCPUs (AMD EPYC), summing to 46 s.", "r²SCAN relaxation (8 atoms, 224 k-points, 6 steps): 8 s on 16 vCPUs (AMD EPYC).", "r²SCAN relaxation (8 atoms, 96 k-points, 5 steps): 10 s on 4 vCPUs (AMD EPYC).", "r²SCAN single point with band energies (8 atoms, 240 k-points, bands at 230 k-points): 11 s on 16 vCPUs (AMD EPYC).", "r²SCAN single point with density of states (8 atoms, 100 k-points, 800-point k-mesh for the density of states): 17 s on 4 vCPUs (AMD EPYC).", "r²SCAN+SOC single point with density of states (8 atoms, 100 k-points, 800-point k-mesh for the density of states): 19 s on 16 vCPUs (AMD EPYC).", "Together these used 34 vCPU-minutes."]}}